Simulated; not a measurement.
{"material": "amorphous Nb₆₃Si₂₉Ti₈ oxide", "family": "optical oxide films and glasses", "design": {"base": "Nb", "second": "Si", "second_percent": 29, "third": "Ti", "third_percent": 8, "fourth": null, "fourth_percent": 0}, "nominal_atomic_percent": {"Nb": 19.0, "O": 69.83, "Si": 8.75, "Ti": 2.41}, "method": "One cell of this glass, which learned potentials quenched from the melt and DFT then relaxed. One cell's values scatter about the glass's. Springs kept the hot anions from pairing. So fast a quench leaves more disorder than a real glass has, and the composition may really crystallise or unmix. VASP then calculated the cells in r²SCAN+rVV10 at one k-point, without spin. A cell counts as relaxed if no force is over 0.15 eV/Å. A learned potential proposes how the ions follow a strain or a field, and directions in which it slides are pinned. That can leave one cell's modulus a fifth too high. The moduli are Voigt's averages, an upper bound. Neighbours are counted within 1.32 times the cation's usual distance to its three nearest anions, and their means are over the cations. The mean bond length averages each kind of bond's median. The formation energy is from the elements' crystals and molecules, whose runs had their own cutoff and k-meshes, with no correction. The electrons' responses are plain r²SCAN's. The spectrum is of independent electrons on a finer mesh, with the empty bands raised by HSE06's shift. Tauc's line is fitted where α is 30,000 to 200,000 per cm, and no gap is given where it ends well below the cells' lowest transitions. The index is at 633 nm, from ε∞ in a finite field, with that spectrum's dispersion.", "check_against_measurements": {"summary": "Against measurements on dense films and bulk glasses of oxides and oxynitrides, this method's mean error, and its root-mean-square error in a change, were: density 1% low and 5% (45 cases); Young's modulus 18% low and 21% (29 cases); index 1% high and 3% (34 cases); dielectric constant κ 3% low and 37% (76 cases); Tauc gap 13% low and 23% (31 cases, and 1 with no value). Over amorphous materials of all sorts, they were 1% high and 2% for 50 bond lengths, and 1% high and 13% for 53 coordination numbers. No formation energy or thermal conductivity was compared.", "properties": {"density": {"bar": "met", "least_change_taken_as_resolved": "12%"}, "Young's modulus": {"bar": "missed, with an error in a change of 21% (23% among films), against a bar of 11% and 64% for predicting no change", "least_change_taken_as_resolved": "26%"}, "refractive index": {"bar": "missed, with an error in a change of 4.1% among films, against a bar of 3.5% and 19% for predicting no change", "least_change_taken_as_resolved": "7%"}, "dielectric constant κ": {"bar": "missed, with an error in a change of 37% (45% among films), against a bar of 15% and 90% for predicting no change", "least_change_taken_as_resolved": "57%"}, "Tauc gap": {"bar": "missed, with an error in a change of 23%, against a bar of 9% and 39% for predicting no change", "least_change_taken_as_resolved": "26%"}, "mean bond length": {"bar": "missed, with an error in a change of 2.7% among films, against a bar of 2% and 22% for predicting no change", "least_change_taken_as_resolved": "4%"}, "mean coordination number": {"bar": "missed, with an error in a change of 13% (15% among films), against a bar of 10% and 69% for predicting no change", "least_change_taken_as_resolved": "17%"}}}, "atoms_in_the_cell": {"Nb": 18, "O": 69, "Si": 9, "Ti": 3}, "density_g_per_cm3": 3.664, "mean_coordination": 5.033, "mean_bond_length_angstrom": 1.859, "formation_energy_ev_per_atom": -2.898, "static_dielectric_constant": 14.746, "refractive_index": 1.97, "tauc_gap_ev": 4.25, "electronic_dielectric_constant": 3.707, "hse06_gap_between_levels_at_gamma_ev": 4.137, "failures": ["It gave no elastic constants. They came out unstable, which this method's noise can cause."], "structure_from_the_learned_potential": {"cubic_cell_side_angstrom": 11.3, "positions_angstrom": {"Nb": [[3.816, 10.762, 5.884], [10.296, 10.64, 0.179], [1.624, 5.361, 5.15], [4.343, 1.186, 0.238], [1.398, 1.256, 0.123], [6.432, 2.589, 5.969], [2.44, 4.066, 2.144], [9.502, 4.561, 5.094], [2.07, 9.156, 0.82], [6.728, 7.027, 3.789], [10.724, 5.992, 8.2], [4.423, 6.36, 1.455], [3.719, 8.727, 8.517], [0.671, 9.367, 9.101], [9.645, 2.561, 1.462], [8.006, 7.633, 6.553], [6.172, 0.893, 3.307], [3.719, 3.276, 7.503]], "O": [[7.156, 10.654, 2.718], [0.61, 2.302, 10.091], [0.373, 8.905, 0.133], [3.916, 7.09, 7.722], [7.431, 10.059, 9.779], [2.462, 8.94, 10.007], [11.102, 5.306, 4.491], [5.273, 7.555, 2.727], [2.783, 10.862, 0.665], [9.05, 3.99, 2.852], [9.876, 2.69, 5.053], [1.182, 5.066, 1.569], [1.984, 2.633, 7.8], [3.303, 9.223, 4.956], [5.388, 2.663, 11.269], [9.094, 9.705, 1.23], [5.301, 6.4, 5.136], [7.942, 2.277, 7.085], [0.618, 11.067, 10.096], [5.717, 4.112, 6.867], [1.889, 8.989, 2.701], [2.101, 0.264, 5.848], [9.78, 7.199, 7.007], [0.903, 5.808, 6.778], [5.39, 11.138, 10.797], [8.914, 0.382, 8.449], [11.061, 10.133, 7.561], [9.889, 9.61, 9.723], [3.753, 4.631, 0.569], [7.463, 3.814, 4.777], [5.15, 11.179, 4.723], [7.001, 2.496, 2.407], [10.235, 0.141, 5.208], [8.281, 6.223, 4.974], [9.295, 5.567, 9.444], [6.657, 5.268, 2.788], [2.102, 7.005, 4.427], [6.539, 9.084, 0.714], [4.721, 1.755, 6.915], [4.623, 10.068, 7.443], [3.22, 7.618, 0.79], [0.357, 0.004, 1.28], [8.236, 9.286, 7.482], [9.494, 1.267, 2.9], [5.137, 8.73, 9.801], [1.931, 3.81, 4.047], [5.403, 2.34, 4.43], [3.316, 4.7, 6.321], [4.202, 4.146, 9.052], [3.008, 1.338, 10.232], [6.922, 4.375, 9.854], [7.689, 1.137, 4.798], [9.036, 2.918, 9.302], [7.034, 8.413, 5.136], [9.709, 4.672, 6.861], [0.317, 4.408, 8.798], [2.681, 2.195, 1.284], [4.812, 0.751, 2.089], [0.672, 9.217, 5.001], [0.123, 2.573, 1.288], [10.753, 2.04, 7.671], [8.92, 3.891, 0.273], [5.699, 6.048, 0.119], [9.423, 1.004, 0.205], [3.692, 5.354, 2.904], [7.899, 8.008, 2.668], [6.69, 6.684, 7.446], [2.098, 9.417, 7.683], [0.259, 7.486, 9.016]], "Si": [[8.663, 10.145, 8.764], [8.519, 4.254, 10.041], [9.313, 1.271, 4.505], [7.432, 3.899, 3.107], [6.125, 9.717, 10.599], [0.55, 2.843, 8.574], [7.644, 9.37, 1.861], [1.961, 8.605, 4.258], [9.166, 1.913, 8.084]], "Ti": [[5.251, 4.41, 10.609], [5.093, 5.928, 6.751], [0.387, 10.705, 5.989]]}}, "structure_relaxed_by_dft": {"cubic_cell_side_angstrom": 11.287, "positions_angstrom": {"Nb": [[3.803, 10.772, 5.942], [10.331, 10.587, 0.16], [1.663, 5.332, 5.098], [4.429, 1.182, 0.148], [1.476, 1.211, 0.116], [6.413, 2.573, 5.95], [2.308, 3.977, 2.097], [9.492, 4.579, 5.066], [2.0, 9.222, 0.832], [6.69, 6.986, 3.739], [10.713, 5.969, 8.142], [4.24, 6.35, 1.513], [3.711, 8.683, 8.526], [0.681, 9.351, 9.052], [9.804, 2.594, 1.481], [8.009, 7.665, 6.483], [6.152, 0.857, 3.311], [3.688, 3.258, 7.52]], "O": [[7.223, 10.616, 2.849], [0.626, 2.317, 10.149], [0.306, 8.866, 0.127], [3.921, 7.039, 7.722], [7.462, 9.747, 9.751], [2.428, 8.904, 9.999], [11.082, 5.316, 4.477], [5.172, 7.506, 2.749], [2.894, 10.843, 0.568], [9.038, 3.972, 2.842], [9.87, 2.7, 5.043], [1.124, 5.073, 1.522], [1.957, 2.61, 7.825], [3.302, 9.228, 5.007], [5.406, 2.713, 11.257], [9.019, 9.754, 1.163], [5.316, 6.344, 5.138], [7.922, 2.221, 7.06], [0.666, 11.055, 10.075], [5.72, 4.089, 6.878], [1.907, 9.096, 2.727], [2.088, 0.279, 5.848], [9.766, 7.187, 6.954], [0.91, 5.741, 6.722], [5.506, 11.206, 10.56], [8.778, 0.397, 8.595], [11.059, 10.18, 7.539], [9.919, 9.617, 9.68], [3.674, 4.601, 0.586], [7.441, 3.815, 4.767], [5.106, 11.19, 4.732], [6.953, 2.47, 2.411], [10.191, 0.136, 5.18], [8.263, 6.225, 4.931], [9.305, 5.603, 9.421], [6.652, 5.241, 2.753], [2.087, 7.018, 4.397], [6.416, 9.234, 0.781], [4.685, 1.736, 6.916], [4.638, 10.025, 7.472], [3.026, 7.6, 0.864], [0.5, 11.143, 1.272], [8.288, 9.34, 7.375], [9.511, 1.295, 2.876], [5.068, 8.699, 9.853], [1.815, 3.756, 4.008], [5.371, 2.328, 4.428], [3.306, 4.626, 6.279], [4.205, 4.179, 9.044], [3.045, 1.36, 10.162], [6.941, 4.512, 10.028], [7.672, 1.161, 4.768], [8.901, 2.955, 9.3], [7.006, 8.401, 5.061], [9.692, 4.666, 6.85], [0.294, 4.39, 8.797], [2.788, 2.118, 1.254], [4.931, 0.644, 1.964], [0.663, 9.206, 5.017], [0.333, 2.548, 1.445], [10.687, 2.002, 7.758], [9.109, 3.91, 0.273], [5.526, 6.14, 0.159], [9.623, 1.055, 0.218], [3.578, 5.246, 2.937], [7.83, 7.969, 2.582], [6.723, 6.722, 7.427], [2.127, 9.445, 7.67], [0.271, 7.494, 8.926]], "Si": [[8.646, 10.102, 8.739], [8.542, 4.313, 10.081], [9.298, 1.289, 4.486], [7.415, 3.865, 3.094], [6.108, 9.703, 10.563], [0.529, 2.821, 8.612], [7.601, 9.392, 1.868], [1.971, 8.624, 4.268], [9.088, 1.9, 8.135]], "Ti": [[5.21, 4.479, 10.639], [5.141, 5.913, 6.773], [0.383, 10.72, 5.954]]}}, "run_times": ["melt and quench on the learned potential PET-MAD-S 1.6 (with VASP's single points, to correct its pressure), 6 runs (96 to 103 atoms): 7,867 to 10,096 s each on 4 vCPUs (AMD EPYC).", "r²SCAN+rVV10 relaxation in VASP, 6 runs (96 to 103 atoms): 541 to 1,697 s each on 16 vCPUs (AMD EPYC, Intel Xeon).", "r²SCAN response to a field in VASP, 4 runs (96 to 103 atoms): 1,957 to 4,944 s each on 16 vCPUs (AMD EPYC, Intel Xeon).", "r²SCAN response to a field in VASP (again, by damped steps, as the Born charges had missed their sum rule), 4 runs (96 to 103 atoms): 2,592 to 6,357 s each on 16 vCPUs (AMD EPYC, Intel Xeon).", "r²SCAN+rVV10 force constants in VASP, 4 runs (96 to 103 atoms): 453 to 1,666 s each on 16 vCPUs (AMD EPYC, Intel Xeon).", "r²SCAN+rVV10 elastic constants in VASP, 4 runs (96 to 103 atoms): 841 to 2,942 s each on 16 vCPUs (AMD EPYC, Intel Xeon).", "HSE06 levels in VASP, 4 runs (96 to 103 atoms): 221 to 410 s each on 16 vCPUs (AMD EPYC, Intel Xeon).", "r²SCAN optical spectrum in VASP, 4 runs (96 to 103 atoms): 1,117 to 2,119 s each on 16 vCPUs (AMD EPYC).", "r²SCAN+rVV10 elastic constants in VASP, with no result, 2 runs: 1,273 to 1,689 s each on 16 vCPUs (AMD EPYC, Intel Xeon)."]}